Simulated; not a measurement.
{"formula": "TlH2PO3", "space_group": "Pna2_1", "property": "Seebeck coefficient against doping and temperature", "of": {"carriers": "electrons"}, "method": {"name": "Boltzmann equation at a constant relaxation time, on r²SCAN's bands with spin–orbit coupling", "program": "The DFT code and BoltzTraP2 26.3.1", "known_error": "In our only tests with gaps over 1 eV in r²SCAN, on three oxides and TiCoSb, whose gaps reach 2.2 eV, it fell short of all 14 measured coefficients, typically by a third. Our checks add no k-points between the lines that a note describes, so a value can occasionally be off by several times what they show, above all where many bands cross near an edge, as in a supercell."}, "notes": ["Each mass is that of one parabolic band with as many electrons and the same conductivity or Seebeck coefficient.", "The values without an axis are for grains of all orientations side by side.", "While one sign of carrier conducts, the coefficient depends on how the relaxation time changes with energy, and not on its length. The second set of values has scattering in proportion to the density of states, which in doped crystals missed measurements by more, nearly always falling short, and sometimes had the wrong sign.", "The highest power factor is sought among the dopings of 10¹⁷ to 10²¹ per cm³ that give the coefficient the carriers' own sign, and leave the Fermi level within 0.5 eV of the gap.", "Doping only moves the Fermi level in the static crystal's bands, which is crude at 10²¹ per cm³. Phonon drag and polarons are left out, and whether the crystal can be so doped or so heated isn't calculated.", "The remaining notes are on the crystal's structure and ground state.", "The gap in r²SCAN is typically 20 to 30% too narrow, by our tests.", "With spin–orbit coupling a gap in r²SCAN is usually too narrow, so it needn't be nearer the real one than the gap without."], "structure": {"cell": {"a": 6.655, "b": 6.842, "c": 8.879}, "sites": [["Tl", "4a", 0.0079, 0.0556, 0], ["H", "4a", 0.0543, 0.3917, 0.3688], ["H", "4a", 0.2186, 0.6969, 0.2185], ["P", "4a", 0.0333, 0.5091, 0.747], ["O", "4a", 0.1334, 0.6535, 0.6438], ["O", "4a", 0.1491, 0.5885, 0.1606], ["O", "4a", 0.1671, 0.3507, 0.8133]], "relaxed_in": "r²SCAN", "starting_structure": "a calculated one from the Materials Cloud three-dimensional crystals database, as copied in the data set Massive Atomic Diversity"}, "values": {"net_doping_per_cm3": [1e+18, 1e+19, 1e+20, 1e+21], "seebeck_coefficient_microvolt_per_K": {"300 K": [-474, -280, -111, -28], "600 K": [-567, -370, -183, -52], "900 K": [-621, -424, -232, -77]}, "seebeck_coefficient_with_scattering_by_density_of_states_microvolt_per_K": {"300 K": [-427, -234, -75, -2], "600 K": [-514, -317, -134, -3], "900 K": [-563, -365, -174, -14]}, "seebeck_coefficient_by_axis_microvolt_per_K": {"a": {"300 K": [-472, -277, -107, -19], "600 K": [-559, -362, -175, -30], "900 K": [-607, -409, -216, -45]}, "b": {"300 K": [-476, -281, -113, -26], "600 K": [-568, -371, -184, -39], "900 K": [-619, -421, -228, -57]}, "c": {"300 K": [-475, -280, -112, -31], "600 K": [-569, -372, -186, -62], "900 K": [-627, -429, -238, -90]}}, "conductivity_over_relaxation_time_1e18_per_ohm_m_s": {"300 K": [0.036, 0.35, 3.4, 26], "600 K": [0.034, 0.33, 3.3, 24], "900 K": [0.031, 0.31, 3.0, 22]}, "conductivity_over_relaxation_time_by_axis_1e18_per_ohm_m_s": {"a": {"300 K": [0.024, 0.24, 2.3, 14], "600 K": [0.022, 0.22, 2.1, 13], "900 K": [0.019, 0.19, 1.8, 11]}, "b": {"300 K": [0.019, 0.19, 1.9, 15], "600 K": [0.018, 0.18, 1.8, 13], "900 K": [0.017, 0.17, 1.6, 11]}, "c": {"300 K": [0.063, 0.63, 6.2, 50], "600 K": [0.061, 0.6, 5.9, 48], "900 K": [0.057, 0.56, 5.5, 44]}}, "fermi_level_above_the_conduction_band_bottom_eV": {"300 K": [-0.08, -0.01, 0.08, 0.35], "600 K": [-0.21, -0.09, 0.05, 0.34], "900 K": [-0.37, -0.19, 0.01, 0.31]}, "conductivity_mass_in_electron_masses": {"300 K": [0.79, 0.8, 0.82, 1.1], "600 K": [0.84, 0.84, 0.87, 1.2], "900 K": [0.91, 0.92, 0.95, 1.3]}, "seebeck_mass_in_electron_masses": {"300 K": [0.86, 0.87, 0.88, 0.92], "600 K": [0.88, 0.88, 0.89, 0.89], "900 K": [0.9, 0.9, 0.9, 0.89]}, "highest_power_factor_over_relaxation_time_1e10_W_per_m_K2_s": {"300 K": 4.3, "600 K": 12, "900 K": 19}, "doping_at_that_power_factor_per_cm3": {"300 K": 7e+19, "600 K": 2e+20, "900 K": 3e+20}, "seebeck_coefficient_at_that_power_factor_microvolt_per_K": {"300 K": -132, "600 K": -138, "900 K": -154}, "gap_of_these_bands_eV": 3.91}, "ground_state": {"method": "r²SCAN", "program": "dft", "energy_above_hull_meV_per_atom": 9, "magnetic_order": "none"}, "notes_on_the_results": {"notes": ["The bands have a gap of 3.91 eV, against a gap of 4.14 eV without spin–orbit coupling.", "Within 0.3 eV of their bottom, the conduction bands have minima at a point near k = (0, 0.08, 0) (2 valleys, in one spin–orbit branch) and at Γ (one valley, in one spin–orbit branch, 0.02 eV higher). Here k is in the reciprocal axes of the conventional cell. Valleys with a barrier of under 15 meV between them count as one. Where the coupling parts the spins, a valley that is named for a point may lie beside it. Where two bands cross, the interpolation can make the crossing look like a valley.", "The sums count the calculated bands' states within 1.2 eV of the band edges, with BoltzTraP2's limit on the Fermi function's argument (fd._FD_XMAX) set to 60. For the second set, our script finds the mean squared velocity at each energy in bins of 0.005 meV, on up to eight randomly shifted k-meshes.", "BoltzTraP2 interpolated the bands from 441 k-points that symmetry leaves distinct, and misses further points near the edges by about 1 meV. The crystal's lattice planes lie up to 8.9 Å apart, so each k-point near a band edge was put on a line of 12 across the zone, at right angles to those planes. As a check, the sums were repeated with lines of half as many, and with a Fourier series that is smoother from one line to the next, each time with other random shifts. That changes the given tables of Seebeck coefficients and conductivities by 3% or less, with a coefficient's size taken as at least 86 μV/K and at most 500."]}, "run_times": {"this_property": ["r²SCAN+SOC single point with band energies, 3 runs (28 atoms, 24 k-points): from 49 s (bands at 26 k-points) to 94 s (bands at 87 k-points) on 16 vCPUs (AMD EPYC), summing to 3.5 min.", "r²SCAN+SOC single point with band energies, 2 runs (28 atoms, 24 k-points): 3.4 min (bands at 149 k-points) and 7.2 min (bands at 148 k-points) on 16 vCPUs (Intel Xeon).", "BoltzTraP2, band interpolation and Boltzmann transport, 3 runs (28 atoms, 22 bands): from 21 s (441 irreducible k-points) to 23 s (326 irreducible k-points) on 4 vCPUs (Intel Xeon), summing to 66 s.", "BoltzTraP2, band interpolation and search for valleys (28 atoms, 22 bands, 150 irreducible k-points): 3 s on 4 vCPUs (AMD EPYC).", "Together these used 3.9 vCPU-hours."]}}